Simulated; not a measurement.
{"formula": "BaGa2Te4", "space_group": "I422", "property": "spin–orbit splittings at the band edges", "method": {"name": "r²SCAN with spin–orbit coupling", "program": "our DFT code", "known_error": "In our tests on 11 semiconductors with no atom heavier than tellurium, r²SCAN's split-off energies were typically 5% under the measured ones (in Carrier and Wei, arXiv:cond-mat/0403409), while its gaps are usually too narrow, and its spin splittings have had only one test against measurement (Sakano et al., arXiv:1205.3005)."}, "notes": ["The bands, and so the gap, were made self-consistent with spin–orbit coupling, with no atom moved.", "Coordinates of k are in the reciprocal axes of the conventional cell.", "The remaining notes are on the crystal's structure and ground state.", "Without spin–orbit coupling, a narrow gap in r²SCAN+rVV10 of a compound of Sb, Te, Hg or Tl can be too wide as well as too narrow.", "With spin–orbit coupling a gap in r²SCAN+rVV10 is usually too narrow, so it needn't be nearer the real one than the gap without."], "caution": "The crystal's structure or ground state is in some doubt; see the notes after the results.", "structure": {"cell": {"a": 8.509, "c": 6.719}, "sites": [["Ba", "2a", 0, 0, 0], ["Ga", "4c", 0, 0.5, 0], ["Te", "8j", 0.1691, 0.6691, 0.25]], "relaxed_in": "r²SCAN+rVV10", "starting_structure": "a calculated one from the Materials Project"}, "values": {"r²SCAN_gap_without_the_coupling_eV": 0.78, "r²SCAN_gap_with_the_coupling_eV": 0.56, "valence_top_at": "Γ", "conduction_bottom_at": "zone-boundary point k = (1, 0, 0)", "valence_spin_splitting_meV": 0, "valence_spin_splitting_coefficient_α_eV_Å": 0.08, "conduction_spin_splitting_meV": 0, "conduction_spin_splitting_coefficient_α_eV_Å": "under 0.05"}, "ground_state": {"method": "r²SCAN+rVV10", "program": "our DFT code", "energy_above_hull_meV_per_atom": 7, "magnetic_order": "none"}, "repeats": [{"of": "a study of the band edges with spin–orbit coupling", "report": ["VASP calculated the crystal again in r²SCAN with spin–orbit coupling, self-consistently and with no atom moved. VASP's levels were taken at the k-points of our DFT code's edges. The bands without the coupling are our DFT code's, and so is the finding of which levels have opposed spins.", "Band gap with the coupling: 0.55 eV, indirect, from Γ to the zone-boundary point k = (1, 0, 0). Here k is in the reciprocal axes of the conventional cell.", "Without the coupling, the valence edge at Γ has three levels within 106 meV. With it, the second pair of levels there lies 54 meV lower than the first, and the third 854 meV lower. The closest fit to one threefold level has a split-off energy of 823 meV. That doesn't count as a value, since without the coupling another level lies 772 meV lower, and the coupling here may be strong enough to mingle the two.", "Without the coupling, the conduction edge isn't a threefold level that lies clear of the other bands, so it gets no split-off energy.", "Spins at the valence edge: the band's two branches lie within 1 meV of each other. Near Γ they part by 2αk, with a linear coefficient α of 0.08 eV Å along [0 0 1] and under 0.05 across it.", "Spins at the conduction edge: the band's two branches lie within 1 meV of each other. Near the zone-boundary point k = (1, 0, 0) they have no splitting that is linear in k, or one with a coefficient under 0.05 eV Å. The fit gives about 0.038, which is too small for this tool to resolve."]}], "notes_on_the_results": {"notes": ["Without the coupling, the valence edge at Γ has three levels within 106 meV. With it, the second pair of levels there lies 59 meV lower than the first, and the third 877 meV lower. The closest fit to one threefold level has a split-off energy of 843 meV. That doesn't count as a value, since without the coupling another level lies 772 meV lower, and the coupling here may be strong enough to mingle the two.", "Without the coupling, the conduction edge isn't a threefold level that lies clear of the other bands, so it gets no split-off energy.", "Spins at the valence edge: the band's two branches lie within 1 meV of each other. Near Γ they part by 2αk, with a linear coefficient α of 0.08 eV Å along [0 0 1] and under 0.05 across it. The spins point towards the point or away from it, in a radial pattern. Their component along any one axis makes up at most 54% of their squared length, with each direction of k weighted by its splitting squared. Rashba's pattern makes up 0% of the spins' squared length, with the same weights.", "Spins at the conduction edge: the band's two branches lie within 1 meV of each other. Near the zone-boundary point k = (1, 0, 0) they have no splitting that is linear in k, or one with a coefficient under 0.05 eV Å. The fit gives about 0.038, which is too small to be resolved here.", "The remaining notes are on the crystal's structure and ground state.", "The crystal lies 7 meV per atom above another structure of this formula, one built by analogy with a form of BaAl₂Te₄, in space group P4/nbm."]}, "run_times": {"this_property": ["Our DFT code, r²SCAN single point, 2 runs (7 atoms): 5 s (45 k-points) and 11 s (192 k-points) on 4 vCPUs (Intel Xeon 6975P-C).", "Our DFT code, r²SCAN single point with band energies, 2 runs (7 atoms, 96 k-points): 7 s (bands at 14 k-points) and 27 s (bands at 59 k-points) on 4 vCPUs.", "Our DFT code, r²SCAN+SOC single point with band energies (7 atoms, 4×4×4 k-mesh, with a search for the band edges over many further k-points): 22 s on 16 vCPUs (AMD EPYC).", "Together these used 9.2 vCPU-minutes."]}}